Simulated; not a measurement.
{"formula": "Ba2Ti5O9", "space_group": "Pmm2", "property": "shifts of the vibrations at Γ with pressure", "method": {"name": "harmonic modes at Γ, from force constants by displacements in r²SCAN+U, in cells with 1% less and more volume, with the shape and atoms relaxed, in the same magnetic order", "program": "The DFT code, with our own scripts for the modes and their slopes", "known_error": "We haven't tested a magnet's slopes against measurement, but in 14 insulators without moments, half of 62 measured slopes, all under 10 cm⁻¹ per GPa, were met within 0.4."}, "notes": ["A Grüneisen parameter is −d ln ν/d ln V, and a slope is that times the frequency over the bulk modulus, both at zero pressure and 0 K.", "A line whose frequency is imaginary or zero is given no shift.", "In our tests, two codes' Grüneisen parameters differed by up to 0.15 for lines above 170 cm⁻¹, and mostly by up to 0.4 for those from 90 to 150, and none under 90 was compared. For a line near 90 cm⁻¹ that pressure softens fast, they were −5.9 and −4.4.", "Polar modes are taken at their transverse frequencies.", "A negative frequency is an imaginary one.", "Wavevectors q are in the reciprocal axes of the conventional cell.", "The remaining notes are on the crystal's structure and ground state.", "r²SCAN+U can choose the wrong magnetic order, or give one to a crystal that really has none.", "A U can give moments to a compound with one d electron that really has none, as it does the metal SrVO₃, and VO₂, whose ions really pair.", "With a U, an order of the d orbitals can distort a crystal far more than it really does."], "caution": "Some of these results are doubtful; see the notes after them.", "values": {"highest_mode_slope_cm-1_per_GPa": null, "highest_mode_gruneisen_parameter": null, "least_gruneisen_parameter_of_modes_from_50_cm-1": null, "modes": [{"frequency_cm-1": -159, "symmetry": "B1", "allowed_in": "Raman and infrared", "gruneisen_parameter": null, "slope_cm-1_per_GPa": null, "kinetic_energy_and_motion": "Ti 56%, O 44%; stretches Ti–O"}, {"frequency_cm-1": 88, "symmetry": "B2", "allowed_in": "Raman and infrared", "gruneisen_parameter": null, "slope_cm-1_per_GPa": null, "kinetic_energy_and_motion": "Ba 82%"}, {"frequency_cm-1": 94, "symmetry": "A2", "allowed_in": "Raman", "gruneisen_parameter": null, "slope_cm-1_per_GPa": null, "kinetic_energy_and_motion": "Ba 87%"}, {"frequency_cm-1": 97, "symmetry": "B1", "allowed_in": "Raman and infrared", "gruneisen_parameter": null, "slope_cm-1_per_GPa": null, "kinetic_energy_and_motion": "Ti 60%, Ba 23%, O 16%"}, {"frequency_cm-1": 102, "symmetry": "A1", "allowed_in": "Raman and infrared", "gruneisen_parameter": null, "slope_cm-1_per_GPa": null, "kinetic_energy_and_motion": "Ti 53%, Ba 29%, O 18%"}, {"frequency_cm-1": 132, "symmetry": "A1", "allowed_in": "Raman and infrared", "gruneisen_parameter": null, "slope_cm-1_per_GPa": null, "kinetic_energy_and_motion": "Ba 97%"}, {"frequency_cm-1": 132, "symmetry": "B2", "allowed_in": "Raman and infrared", "gruneisen_parameter": null, "slope_cm-1_per_GPa": null, "kinetic_energy_and_motion": "Ba 50%, Ti 27%, O 24%"}, {"frequency_cm-1": 167, "symmetry": "B2", "allowed_in": "Raman and infrared", "gruneisen_parameter": null, "slope_cm-1_per_GPa": null, "kinetic_energy_and_motion": "Ti 61%, O 21%, Ba 18%"}, {"frequency_cm-1": 168, "symmetry": "B1", "allowed_in": "Raman and infrared", "gruneisen_parameter": null, "slope_cm-1_per_GPa": null, "kinetic_energy_and_motion": "O 36%, Ba 34%, Ti 30%"}, {"frequency_cm-1": 170, "symmetry": "A1", "allowed_in": "Raman and infrared", "gruneisen_parameter": null, "slope_cm-1_per_GPa": null, "kinetic_energy_and_motion": "O 38%, Ti 35%, Ba 27%"}, {"frequency_cm-1": 183, "symmetry": "A2", "allowed_in": "Raman", "gruneisen_parameter": null, "slope_cm-1_per_GPa": null, "kinetic_energy_and_motion": "Ti 56%, O 31%"}, {"frequency_cm-1": 189, "symmetry": "A1", "allowed_in": "Raman and infrared", "gruneisen_parameter": null, "slope_cm-1_per_GPa": null, "kinetic_energy_and_motion": "Ti 87%"}, {"frequency_cm-1": 202, "symmetry": "B2", "allowed_in": "Raman and infrared", "gruneisen_parameter": null, "slope_cm-1_per_GPa": null, "kinetic_energy_and_motion": "Ti 88%"}, {"frequency_cm-1": 202, "symmetry": "B1", "allowed_in": "Raman and infrared", "gruneisen_parameter": null, "slope_cm-1_per_GPa": null, "kinetic_energy_and_motion": "Ti 60%, O 40%"}, {"frequency_cm-1": 213, "symmetry": "B2", "allowed_in": "Raman and infrared", "gruneisen_parameter": null, "slope_cm-1_per_GPa": null, "kinetic_energy_and_motion": "Ti 73%, O 22%"}, {"frequency_cm-1": 237, "symmetry": "B1", "allowed_in": "Raman and infrared", "gruneisen_parameter": null, "slope_cm-1_per_GPa": null, "kinetic_energy_and_motion": "Ti 76%, O 24%"}, {"frequency_cm-1": 247, "symmetry": "A1", "allowed_in": "Raman and infrared", "gruneisen_parameter": null, "slope_cm-1_per_GPa": null, "kinetic_energy_and_motion": "Ti 70%, O 30%"}, {"frequency_cm-1": 254, "symmetry": "B2", "allowed_in": "Raman and infrared", "gruneisen_parameter": null, "slope_cm-1_per_GPa": null, "kinetic_energy_and_motion": "O 71%, Ti 29%; stretches Ti–O"}, {"frequency_cm-1": 261, "symmetry": "B2", "allowed_in": "Raman and infrared", "gruneisen_parameter": null, "slope_cm-1_per_GPa": null, "kinetic_energy_and_motion": "O 69%, Ti 31%"}, {"frequency_cm-1": 265, "symmetry": "A1", "allowed_in": "Raman and infrared", "gruneisen_parameter": null, "slope_cm-1_per_GPa": null, "kinetic_energy_and_motion": "Ti 74%, O 26%"}, {"frequency_cm-1": 269, "symmetry": "A2", "allowed_in": "Raman", "gruneisen_parameter": null, "slope_cm-1_per_GPa": null, "kinetic_energy_and_motion": "O 66%, Ti 34%; stretches Ti–O"}, {"frequency_cm-1": 276, "symmetry": "A1", "allowed_in": "Raman and infrared", "gruneisen_parameter": null, "slope_cm-1_per_GPa": null, "kinetic_energy_and_motion": "Ti 55%, O 42%"}, {"frequency_cm-1": 283, "symmetry": "A1", "allowed_in": "Raman and infrared", "gruneisen_parameter": null, "slope_cm-1_per_GPa": null, "kinetic_energy_and_motion": "O 60%, Ti 39%"}, {"frequency_cm-1": 288, "symmetry": "B1", "allowed_in": "Raman and infrared", "gruneisen_parameter": null, "slope_cm-1_per_GPa": null, "kinetic_energy_and_motion": "O 58%, Ti 42%"}, {"frequency_cm-1": 297, "symmetry": "A1", "allowed_in": "Raman and infrared", "gruneisen_parameter": null, "slope_cm-1_per_GPa": null, "kinetic_energy_and_motion": "O 91%"}, {"frequency_cm-1": 302, "symmetry": "B1", "allowed_in": "Raman and infrared", "gruneisen_parameter": null, "slope_cm-1_per_GPa": null, "kinetic_energy_and_motion": "O 82%, Ti 18%"}, {"frequency_cm-1": 308, "symmetry": "B2", "allowed_in": "Raman and infrared", "gruneisen_parameter": null, "slope_cm-1_per_GPa": null, "kinetic_energy_and_motion": "O 97%"}, {"frequency_cm-1": 316, "symmetry": "A2", "allowed_in": "Raman", "gruneisen_parameter": null, "slope_cm-1_per_GPa": null, "kinetic_energy_and_motion": "O 99%"}, {"frequency_cm-1": 320, "symmetry": "B2", "allowed_in": "Raman and infrared", "gruneisen_parameter": null, "slope_cm-1_per_GPa": null, "kinetic_energy_and_motion": "O 99%"}, {"frequency_cm-1": 349, "symmetry": "B2", "allowed_in": "Raman and infrared", "gruneisen_parameter": null, "slope_cm-1_per_GPa": null, "kinetic_energy_and_motion": "O 69%, Ti 30%"}, {"frequency_cm-1": 364, "symmetry": "B2", "allowed_in": "Raman and infrared", "gruneisen_parameter": null, "slope_cm-1_per_GPa": null, "kinetic_energy_and_motion": "O 54%, Ti 46%; stretches Ti–O"}, {"frequency_cm-1": 420, "symmetry": "A1", "allowed_in": "Raman and infrared", "gruneisen_parameter": null, "slope_cm-1_per_GPa": null, "kinetic_energy_and_motion": "O 100%; stretches Ti–O"}, {"frequency_cm-1": 421, "symmetry": "B2", "allowed_in": "Raman and infrared", "gruneisen_parameter": null, "slope_cm-1_per_GPa": null, "kinetic_energy_and_motion": "O 83%, Ti 17%; stretches Ti–O"}, {"frequency_cm-1": 426, "symmetry": "B1", "allowed_in": "Raman and infrared", "gruneisen_parameter": null, "slope_cm-1_per_GPa": null, "kinetic_energy_and_motion": "O 98%; stretches Ti–O"}, {"frequency_cm-1": 435, "symmetry": "A2", "allowed_in": "Raman", "gruneisen_parameter": null, "slope_cm-1_per_GPa": null, "kinetic_energy_and_motion": "O 100%; stretches Ti–O"}, {"frequency_cm-1": 435, "symmetry": "A1", "allowed_in": "Raman and infrared", "gruneisen_parameter": null, "slope_cm-1_per_GPa": null, "kinetic_energy_and_motion": "O 99%; stretches Ti–O"}, {"frequency_cm-1": 437, "symmetry": "B2", "allowed_in": "Raman and infrared", "gruneisen_parameter": null, "slope_cm-1_per_GPa": null, "kinetic_energy_and_motion": "O 96%; stretches Ti–O"}, {"frequency_cm-1": 453, "symmetry": "B1", "allowed_in": "Raman and infrared", "gruneisen_parameter": null, "slope_cm-1_per_GPa": null, "kinetic_energy_and_motion": "O 96%"}, {"frequency_cm-1": 484, "symmetry": "A1", "allowed_in": "Raman and infrared", "gruneisen_parameter": null, "slope_cm-1_per_GPa": null, "kinetic_energy_and_motion": "O 98%; stretches Ti–O"}, {"frequency_cm-1": 509, "symmetry": "A1", "allowed_in": "Raman and infrared", "gruneisen_parameter": null, "slope_cm-1_per_GPa": null, "kinetic_energy_and_motion": "O 87%; stretches Ti–O"}, {"frequency_cm-1": 510, "symmetry": "B2", "allowed_in": "Raman and infrared", "gruneisen_parameter": null, "slope_cm-1_per_GPa": null, "kinetic_energy_and_motion": "O 96%; stretches Ti–O"}, {"frequency_cm-1": 534, "symmetry": "B1", "allowed_in": "Raman and infrared", "gruneisen_parameter": null, "slope_cm-1_per_GPa": null, "kinetic_energy_and_motion": "O 84%, Ti 16%; stretches Ti–O"}, {"frequency_cm-1": 542, "symmetry": "B2", "allowed_in": "Raman and infrared", "gruneisen_parameter": null, "slope_cm-1_per_GPa": null, "kinetic_energy_and_motion": "O 64%, Ti 36%"}, {"frequency_cm-1": 577, "symmetry": "A1", "allowed_in": "Raman and infrared", "gruneisen_parameter": null, "slope_cm-1_per_GPa": null, "kinetic_energy_and_motion": "O 84%, Ti 16%; stretches Ti–O"}, {"frequency_cm-1": 631, "symmetry": "A1", "allowed_in": "Raman and infrared", "gruneisen_parameter": null, "slope_cm-1_per_GPa": null, "kinetic_energy_and_motion": "O 93%; stretches Ti–O"}], "bulk_modulus_GPa": 165, "percent_change_of_axes_for_1_percent_of_volume": {"a": 0.29, "b": 0.32, "c": 0.39}}, "structure": {"cell": {"a": 4.041, "b": 12.231, "c": 4.023}, "sites": [["Ba", "2g", 0, 0.3349, 0], ["Ti", "1a", 0, 0, 0.4984], ["Ti", "1c", 0.5, 0, 0.9988], ["Ti", "1d", 0.5, 0.5, 0.4855], ["Ti", "2h", 0.5, 0.1779, 0.4997], ["O", "1a", 0, 0, 0.9997], ["O", "1b", 0, 0.5, 0.511], ["O", "1d", 0.5, 0.5, 0.0204], ["O", "2g", 0, 0.1681, 0.5046], ["O", "2h", 0.5, 0.1683, 0.0076], ["O", "2h", 0.5, 0.3379, 0.5106]], "relaxed_in": "r²SCAN+U (U = 1.4 eV on Ti)", "starting_structure": "a calculated one, made by putting other elements into a structure from the Materials Project or the Crystallography Open Database and relaxing it with the learned potential PET-OMat"}, "ground_state": {"method": "r²SCAN+U", "program": "dft", "energy_above_hull_meV_per_atom": 40, "magnetic_order": "antiferromagnetic"}, "notes_on_the_results": {"notes": ["An imaginary frequency means that in r²SCAN+U the crystal would distort along that vibration. Moving the atoms along the vibration at 159i cm⁻¹ would lower the space group to Pm.", "No shift counts as a value, since the structure is unstable as calculated.", "Its harmonic spectrum, by frozen waves, has a mode of 393i cm⁻¹ at q = (1/2, 1/2, 1/2), so the crystal may distort at 0 K, and all of this is for the undistorted structure. In a magnet with a gap, an imaginary mode of over half the spectrum's highest frequency may mean that the electrons' calculated state is itself unstable, or nearly so, to another order of charges or orbitals. Its size may then be far off, and it needn't show that the real crystal distorts.", "The remaining notes are on the crystal's structure and ground state.", "The crystal's relaxation began in space group P4/mmm with 16 atoms in the primitive cell, and didn't keep that symmetry.", "The lowest calculated mixture of competing phases rests on the fitted energy of Ti, with which that metal's compounds are usually off by 0.1 eV for each of its atoms, and seldom by over 0.3. Alloys and other metal-rich compounds of Ti are left out in r²SCAN+U, and one of them might lower the mixture.", "Against the structure on which the magnetic orders were first compared, the lowest one's relaxation shifts atoms by up to 0.07 Å."]}, "run_times": {"this_property": ["r²SCAN+U relaxation in a fixed cell, 6 runs (32 atoms, 135 k-points, spin-polarised): from 44 s (1 step) to 2.2 min (5 steps) on 16 vCPUs (AMD EPYC), summing to 9.5 min.", "r²SCAN+U finite-difference Γ-point phonons with their ground state, 3 runs (32 atoms, 135 k-points, spin-polarised): 44 to 62 min each on 16 vCPUs (Intel Xeon), summing to 2.7 h.", "Together these used 45 vCPU-hours."]}}